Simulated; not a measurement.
{"formula": "Pa2BeSi3", "space_group": "Pmm2", "property": "relaxed structure and formation energy", "method": {"name": "r²SCAN", "program": "dft", "known_error": "On compounds of Pa to Cm in our tests, with or without rVV10, it missed over 50 measured formation enthalpies by 0.07 to 0.08 eV per atom and 147 volumes by 2.2% on average. Its competing phases and elements may have used any of our builds. Put on one zero, their energies agreed within 0.13 meV per atom in nine of ten, but about one magnetic run in fifty ended in another state."}, "notes": ["A learned potential took the relaxation's first steps, and DFT finished it. No distortion of lower symmetry was looked for, except any that an order of spins or orbitals brings, so the crystal may be unstable against one.", "The values with spin–orbit coupling rest on a further run, with no atom moved. All the others leave it out. With Pa to Cm we haven't tested the coupling's effect on the formation energy against measurement, and it can differ much between functionals and between programs.", "The hull is built from a list of measured and predicted phases of these elements, in the same method. Most of those were relaxed by a learned potential and then loosely by DFT, which in a few left the potential's cell as it was.", "In our tests the cohesive energies of Th to Cm missed by up to 1 eV per atom.", "The states at the Fermi level are averaged over about 0.1 eV.", "A label such as Pa1 counts that element's sites, in the structure's order.", "Our list of phases has no other structure of this formula, so none was compared.", "Few compounds of Pa have been made, so a missing competing phase is likelier than usual.", "Protactinium has no stable isotope, so this crystal is radioactive.", "DFT can miss strong correlation in the 5f bands of protactinium, so the real states at the Fermi level may be quite different."], "structure": {"cell": {"a": 3.893, "b": 4.071, "c": 6.738}, "sites": [["Pa", "1a", 0, 0, 0], ["Pa", "1c", 0.5, 0, 0.4981], ["Be", "1b", 0, 0.5, 0.6711], ["Si", "1b", 0, 0.5, 0.3506], ["Si", "1d", 0.5, 0.5, 0.1629], ["Si", "1d", 0.5, 0.5, 0.8172]], "relaxed_in": "r²SCAN", "before_relaxation": {"source": "a calculated one from the Open Quantum Materials Database", "space_group": "Pmm2", "cell": {"a": 3.896, "b": 4.074, "c": 6.754}, "sites": [["Pa", "1a", 0, 0, 0], ["Pa", "1c", 0.5, 0, 0.4978], ["Be", "1b", 0, 0.5, 0.6714], ["Si", "1b", 0, 0.5, 0.3515], ["Si", "1d", 0.5, 0.5, 0.163], ["Si", "1d", 0.5, 0.5, 0.8161]]}}, "values": {"formation_energy_eV_per_atom": -0.521, "energy_above_hull_meV_per_atom": 4, "cohesive_energy_eV_per_atom": 5.61, "band_gap_eV": 0.0, "states_at_fermi_level_per_eV_per_atom": 0.8, "unenhanced_sommerfeld_coefficient_mJ_per_K2_per_mol_of_atoms": 1.89, "density_g_per_cm3": 8.63, "volume_Å3_per_atom": 17.8, "magnetic_order": "none", "formation_energy_with_spin_orbit_eV_per_atom": -0.547, "band_gap_with_spin_orbit_eV": 0.0, "states_at_fermi_level_with_spin_orbit_per_eV_per_atom": 0.85, "dimensions_of_bonding": 3, "is_polar": true, "nearest_neighbours_Å": {"Be–Si": 2.16, "Si–Si": 2.32, "Pa–Si": 2.96, "Pa–Be": 3.01}, "neighbours": {"Pa1": "2 Be at 3.01 Å, 10 Si (4 at 3.02, 4 at 3.07 and 2 at 3.12 Å) and 6 Pa (2 at 3.88, 2 at 3.89 and 2 at 3.90 Å)", "Pa2": "8 Si (2 at 2.96, 4 at 2.99 and 2 at 3.04 Å), 4 Be at 3.05 Å and 6 Pa (2 at 3.88, 2 at 3.89 and 2 at 3.90 Å)", "Be": "3 Si (1 at 2.16 and 2 at 2.18 Å) and 6 Pa (2 at 3.01 and 4 at 3.05 Å)", "Si1": "1 Be at 2.16 Å, 2 Si at 2.32 Å and 6 Pa (4 at 2.99 and 2 at 3.12 Å)", "Si2": "3 Si (2 at 2.32 and 1 at 2.33 Å) and 6 Pa (4 at 3.02 and 2 at 3.04 Å)", "Si3": "2 Be at 2.18 Å, 1 Si at 2.33 Å and 6 Pa (2 at 2.96 and 4 at 3.07 Å)"}, "shortest_distances_of_other_pairs_Å": {"Be–Be": 3.89}, "lowest_mixture_of_other_formulas": [{"formula": "Pa3Be2Si4", "space_group": "C2/m", "share_of_atoms": 0.75, "formation_energy_eV_per_atom": -0.526, "structure_is_from": "Alexandria"}, {"formula": "PaSi2", "space_group": "P6/mmm", "share_of_atoms": 0.25, "formation_energy_eV_per_atom": -0.523, "structure_is_by_analogy": true}], "energy_above_that_mixture_meV_per_atom": 4}, "notes_on_the_results": {"notes": ["The formation energy is relative to tetragonal Pa, hcp Be and diamond Si.", "The relaxed crystal is itself among the listed phases, one from OQMD.", "No lower state came from starting with parallel or opposed spins."]}, "run_times": {"relaxation_and_ground_state": ["The learned potential PET-MAD, first guess at the structure, which DFT may not use (6 atoms): 27 s on 4 vCPUs (AMD EPYC).", "r²SCAN single point, 14 runs: from 11 s (6 atoms, 90 k-points, spin-polarised) to 63 s (12 atoms, 168 k-points, spin-polarised, light settings) on 4 vCPUs (Intel Xeon), summing to 7.0 min.", "r²SCAN relaxation (6 atoms, 336 k-points, 5 steps): 27 s on 4 vCPUs (Intel Xeon).", "r²SCAN single point with band energies (6 atoms, 392 k-points, bands at 342 k-points): 11 s on 16 vCPUs (Intel Xeon).", "r²SCAN single point with density of states (6 atoms, 192 k-points, 1,536-point k-mesh for the density of states): 24 s on 4 vCPUs (Intel Xeon).", "r²SCAN+SOC single point with density of states (6 atoms, 192 k-points, 1,536-point k-mesh for the density of states): 28 s on 16 vCPUs (Intel Xeon).", "Together these used 44 vCPU-minutes."]}}